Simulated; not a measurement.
{"formula": "MgNiCm2O6", "space_group": "R-3", "property": "electric field gradients and quadrupole couplings", "method": {"name": "r²SCAN+U (U = 2.4 eV on Ni)", "program": "our DFT code", "known_error": "In our tests on 74 crystals, none a known magnet or with a U, 83 quadrupole couplings lay typically 10% from the measured ones, but small ones can be far off, and in four salts with nearly degenerate d orbitals Fe's Mössbauer splittings were mostly 1.6 to 3 times too large."}, "notes": ["The gradients are for atoms at rest. Vzz is the tensor's principal value of largest size. A coupling is the size of eQVzz/h, for the isotope's tabulated quadrupole moment Q (Stone, IAEA, INDC(NDS)-0833, 2021).", "Spin–orbit coupling is left out, which can move the gradients at and beside Cm. In our tests it moved some heavy elements' by next to nothing, and Bi's in Bi₂Se₃ by over half.", "The gradient at Ni is less sure than the known error says. In our repeats of gradients over 0.3 × 10²¹ V/m² that passed our other checks, our DFT code's and VASP's sizes differed by over a quarter at 17 of 48 sites of Ni and 12 of 44 of Ir, against 4% of all others.", "The gradients are those of the magnetic state, whose order, uneven filling of the orbitals or slight distortion can give a site a gradient or an asymmetry that the structure's symmetry forbids. Where it makes a site's atoms differ, the largest is given. An NQR line leaves out the hyperfine field of that order, which would split it.", "The remaining notes are on the crystal's structure and ground state.", "Nearly all the compounds of Cm from which the hull is built are copies of like elements' compounds, so a missing competing phase is likelier than usual.", "In our tests on oxides, the gap in r²SCAN with a U missed measured ones by 0.5 eV on average, and was about as often too wide as too narrow.", "With spin–orbit coupling a gap in r²SCAN+U is usually too narrow, so it needn't be nearer the real one than the gap without.", "r²SCAN+U can choose the wrong magnetic order, or give one to a crystal that really has none."], "structure": {"cell": {"a": 5.458, "c": 12.856}, "sites": [["Mg", "3a", 0, 0, 0], ["Ni", "3b", 0, 0, 0.5], ["Cm", "6c", 0, 0, 0.2533], ["O", "18f", 0.0183, 0.437, 0.2488]], "relaxed_in": "r²SCAN+U (U = 2.4 eV on Ni)", "starting_structure": "a guess, made by putting other elements into another crystal's structure, with its cell estimated from like compounds, by learned potentials and a fit to DFT's volumes"}, "values": {"sites": {"Mg": {"Vzz_1e21_V_per_m2": 0.49, "asymmetry": 0.0, "Vzz_axis": "along c", "isotope": "25Mg", "quadrupole_coupling_size_MHz": 2.34, "highest_NQR_line_MHz": 0.701}, "Ni": {"Vzz_1e21_V_per_m2": -0.58, "asymmetry": 0.0, "isotope": "61Ni", "quadrupole_coupling_size_MHz": 2.26, "highest_NQR_line_MHz": 1.13}, "Cm": {"Vzz_1e21_V_per_m2": null}, "O": {"Vzz_1e21_V_per_m2": 9.5, "asymmetry": 0.21, "isotope": "17O", "quadrupole_coupling_size_MHz": 5.88, "highest_NQR_line_MHz": 1.75}}}, "ground_state": {"method": "r²SCAN+U", "program": "our DFT code", "energy_above_hull_meV_per_atom": 51, "magnetic_order": "antiferromagnetic"}, "notes_on_the_results": {"notes": ["In 10²¹ V/m², Vzz comes out as +28.9 (asymmetry 0.00) at Cm. That isn't given as a value, since the f shell may be partly filled, and this calculation can't be relied on for which of its orbitals are filled."]}, "run_times": {"this_property": ["Our DFT code, r²SCAN+U single point with electric field gradients (10 atoms, 7×7×7 k-mesh, spin-polarised): 67 s on 4 vCPUs (Intel Xeon)."]}}